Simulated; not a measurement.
{"formula": "C11H8Cl2N2OS", "space_group": "P-1", "property": "spin–orbit splittings at the band edges", "method": {"name": "r²SCAN with spin–orbit coupling", "program": "dft", "known_error": "In our tests on 11 semiconductors with no atom heavier than tellurium, r²SCAN's split-off energies were typically 5% under the measured ones (in Carrier and Wei, arXiv:cond-mat/0403409), while its gaps are usually too narrow, and its spin splittings have had only one test against measurement (Sakano et al., arXiv:1205.3005)."}, "notes": ["The bands, and so the gap, were made self-consistent with spin–orbit coupling, with no atom moved.", "The crystal has an inversion, which with time reversal keeps every level twofold, so no band's spins are split.", "Coordinates of k are in the reciprocal axes of the conventional cell.", "The remaining notes are on the crystal's structure and ground state.", "In a crystal of molecules, the gap in r²SCAN+rVV10 was typically 35 to 45% narrower than by G₀W₀ in our tests."], "values": {"r²SCAN_gap_without_the_coupling_eV": 3.56, "r²SCAN_gap_with_the_coupling_eV": 3.56, "valence_top_at": "near k = (0.33, 0.17, 0)", "conduction_bottom_at": "zone-boundary point k = (0, 0, 0.5)", "valence_spin_splitting_meV": 0, "valence_spin_splitting_coefficient_α_eV_Å": 0, "conduction_spin_splitting_meV": 0, "conduction_spin_splitting_coefficient_α_eV_Å": 0}, "structure": {"cell": {"a": 6.977, "b": 8.399, "c": 10.275, "alpha": 95.83, "beta": 106.83, "gamma": 96.28}, "sites": [["C", "2i", 0.0024, 0.4068, 0.2191], ["C", "2i", 0.1285, 0.4784, 0.3624], ["C", "2i", 0.137, 0.3769, 0.1293], ["C", "2i", 0.1784, 0.6454, 0.4037], ["C", "2i", 0.209, 0.3814, 0.4619], ["C", "2i", 0.2291, 0.1735, 0.9856], ["C", "2i", 0.2995, 0.7129, 0.5346], ["C", "2i", 0.3256, 0.0093, 0.8437], ["C", "2i", 0.3292, 0.4449, 0.594], ["C", "2i", 0.3746, 0.6114, 0.6295], ["C", "2i", 0.4643, 0.1409, 0.8557], ["H", "2i", 0.0055, 0.1337, 0.0774], ["H", "2i", 0.0907, 0.7052, 0.7793], ["H", "2i", 0.0975, 0.5091, 0.827], ["H", "2i", 0.3137, 0.8949, 0.7813], ["H", "2i", 0.3339, 0.8432, 0.5597], ["H", "2i", 0.3882, 0.3649, 0.6672], ["H", "2i", 0.4159, 0.8445, 0.191], ["H", "2i", 0.47, 0.6613, 0.7321], ["O", "2i", 0.2599, 0.4848, 0.1154], ["N", "2i", 0.1157, 0.2219, 0.0675], ["N", "2i", 0.1919, 0.0268, 0.9173], ["S", "2i", 0.4281, 0.2979, 0.963], ["Cl", "2i", 0.0836, 0.7776, 0.2903], ["Cl", "2i", 0.1614, 0.1722, 0.4196]], "relaxed_in": "r²SCAN+rVV10", "starting_structure": "a measured one from the Crystallography Open Database"}, "ground_state": {"method": "r²SCAN+rVV10", "program": "dft", "energy_above_hull_meV_per_atom": 301, "magnetic_order": "none"}, "notes_on_the_results": {"notes": ["Without the coupling, neither edge is a threefold level that lies clear of the other bands, so no split-off energy is given."]}, "run_times": {"this_property": ["r²SCAN single point, 2 runs (50 atoms): 8 s (24 k-points) and 12 s (84 k-points) on 16 vCPUs.", "r²SCAN single point with band energies, 2 runs (50 atoms, 24 k-points): 10 s (bands at 53 k-points) and 17 s (bands at 30 k-points) on 16 vCPUs.", "r²SCAN+SOC single point with band energies (50 atoms, 24 k-points, with a search for the band edges over many further k-points): 25 s on 16 vCPUs (AMD EPYC).", "Together these used 19 vCPU-minutes."]}}